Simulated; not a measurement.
{"formula": "Mg2Ga", "space_group": "Pnma", "property": "optical response and colour of a metal", "method": {"name": "r²SCAN", "program": "dft", "known_error": "In our tests on 21 metals, its reflectance near 633 nm missed the measured one by 4 percentage points in the median, but by 19 to 28 in copper, TiN and AuAl₂, and in an earlier test by 38 in VN."}, "notes": ["The spectrum is that of independent particles, without local fields or spin–orbit coupling. The free electrons' damping isn't calculated, but taken as 0.1 eV. The transitions between bands are smeared by 0.1 eV, and their lifetimes, which would smooth peaks and dips, are left out.", "A reflectance is a flat surface's at normal incidence, and the colour is that of its mirror reflection in daylight. They and ε are means over polarisations. The film is free-standing and has that mean ε, and the sunlight is AM1.5G. The sphere is far smaller than the wavelength, and a value for a range is a mean over photon energy.", "The lowest plasmon is taken as the first energy at which ε₁ rises through zero with an ε₂ under 2, or under 5 if that zero is sharp. The strongest peak of energy loss can lie far higher. Over 8 eV ε₁ often grazes zero, so the plasmon can be many eV wide, and another zero could have counted. Its energy hasn't been tested against measurement."], "structure": {"cell": {"a": 7.835, "b": 3.387, "c": 8.945}, "sites": [["Mg", "4c", 0.0483, 0.25, 0.1495], ["Mg", "4c", 0.1217, 0.25, 0.588], ["Ga", "4c", 0.2552, 0.25, 0.8664]], "relaxed_in": "r²SCAN", "starting_structure": "a calculated one from the Alexandria database"}, "values": {"unscreened_plasma_energy_of_free_electrons_eV": 5.64, "least_unscreened_plasma_energy_over_polarisations_eV": 3.76, "polarisation_of_plasmon_and_onset": "along b", "lowest_plasmon_eV": 12.6, "interband_onset_eV": null, "reflectance_percent": {"450 nm": 79, "550 nm": 77, "633 nm": 76, "650 nm": 75}, "permittivity_at_633_nm": {"ε1": -24, "ε2": 44}, "interband_ε2": {"0.5 eV": 53, "0.75 eV": 32, "1 eV": 34, "1.25 eV": 40, "1.5 eV": 54, "2 eV": 41, "3 eV": 11, "5 eV": 1.9}, "plasmonic_quality_−ε1/ε2_at_633_nm": 0.54, "colour_CIELAB": {"L*": 90, "a*": 0, "b*": -2, "C*": 2}, "sunlight_absorbed_by_an_opaque_piece_percent": 26, "daylight_through_a_10_nm_film_percent": 9, "width_of_hyperbolic_range_eV": 0.0, "absorption_of_a_small_sphere_in_water_um2_per_um3": {"400 to 700 nm": 6.7, "700 to 1350 nm": 2.5}, "mean_interband_ε2_from_800_to_2500_nm": 39}, "ground_state": {"method": "r²SCAN", "program": "dft", "energy_above_hull_meV_per_atom": 12, "magnetic_order": "none"}, "notes_on_the_results": {"notes": ["The free electrons' plasma energy is 5.64 eV (5.0 along a, 7.5 along b and 3.8 along c). The plasmon is given for light polarised along b, where the crystal conducts best. With the transitions between bands, the lowest plasmon lies at 12.60 eV, where that polarisation's ε₁ rises through zero and ε₂, with the free electrons' part, is 0.11.", "Up to 8 eV, the mean ε₂ of the transitions between bands has a local peak of 60 at 1.6 eV. For light polarised along b, the ε₂ of the transitions between bands is already over 1 at 0.3 eV, the lowest energy that is looked at, so no onset is given. A clear window, in which it stays under 1 just above the plasmon, is looked for only where the plasmon lies under 5 eV.", "At 633 nm, depending on the polarisation, it reflects 77% along a, 75% along b and 75% along c, a contrast of 2 points.", "The absorption of a small sphere of it in water has no strong, clear peak between 0.5 and 5 eV, but rises to 91 μm² per μm³ by 5 eV. The sphere's plasmon needs ε₁ near −3.5 and a small ε₂.", "From 0.67 eV to 1.71 eV, ε₁ is negative for one polarisation and positive for another. But to count as hyperbolic it has to be larger in size than ε₂ in both, and no such range is 0.05 eV wide. Within that stretch it comes nearest at 1.00 eV, where ε is 14 + 41i along a, −43 + 38i along b and 30 + 33i along c.", "The remaining notes are on the crystal's structure and ground state.", "The crystal lies 12 meV per atom above another structure of this formula, a measured one (COD 1523635) in space group P-62c."]}, "run_times": {"this_property": ["r²SCAN single point with independent-particle optics (12 atoms, 264 k-points, 132-point k-mesh for the optics, 138 bands, k·p interpolation between the k-points): 2.7 min on 4 vCPUs (Intel Xeon)."]}}